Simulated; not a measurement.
{"what": "The least recoil energy that knocks Ti off a surface, as in sputtering and in the ion step of plasma atomic layer etching", "surface": "bare anatase TiO₂(101)", "kick": "It's given to the Ti atom, 25° from the outward normal, towards one azimuth that was drawn at random from those with no atom straight ahead.", "series": "Other records change the material, its ending, the modifier, its coverage, the kicked atoms or the angle.", "method": "Born–Oppenheimer molecular dynamics in plane-wave PAW DFT, with r²SCAN in VASP, a cutoff of 400 eV and no dipole correction. It has Γ alone, Gaussian smearing of 0.08 eV, whose free energy it follows, and the PAW files O and Ti_pv.", "search": "The kicked atoms are given one common velocity, and the rest start still, at 0 K. Velocity Verlet moves them on VASP's forces, with no thermostat and a time step that keeps each move under about 0.1 Å. As bonds stretch, the electrons are solved again from spin-polarised starts, and a lower state is taken. A trial near the threshold then goes back to about where that state became the lower. The energy that it still gains is added to the outward motion of the kicked atoms and their ligands. A trial ends once the leading atom has turned back, or has come clear, with whatever it carries, by 2.5 Å more than the covalent radii's sum and at least 4 Å, or by 0.8 Å less once it's over the whole slab and pulled by under 0.2 eV/Å. One that does neither in 1.6 ps or 700 steps, or that nears the slab's next image, counts as not leaving. One that is clear counts as leaving if it has energy to spare. That is its kinetic energy along the normal, less the binding that remains and the numerical drift of the total energy, of which a hot molecule, or one with atoms that weren't kicked, is charged only its rise's share. The binding comes from the slab and the fragment calculated apart, each neutral and as it stands. Kicks are tried until one that takes it off and one that doesn't lie within 6%. That assumes that a stronger kick never does less, which can fail where the atom runs into others or can take them with it.", "limits": "This is one site and one direction, and counts only the first flight. What leaves is taken to be neutral, and the electrons stay in their lowest state that was found. Their total spin is free to change, which a real flight may be too quick for, and would then cost more. There are no vibrations, which would spread the threshold, and no spin–orbit coupling, which would lower it for a heavy open-shell atom. It isn't the ion energy at which sputtering begins, since an ion passes on only part of its energy, and that has to be turned outwards.", "check_against_measurements": "Three thresholds in r²SCAN were checked against electron-beam damage. A threshold's largest part is the energy to free an atom, which was checked by 24 elements' cohesive energies, without zero-point or spin–orbit terms. In r²SCAN those are a mean of 0.36 eV (6%) off, and the differences between elements 0.51 eV (25%), of which 94% have the right sign. The three thresholds meet the marks that were set beforehand, and those differences miss theirs, of 20%. Neither check has a surface of this sort, so it's unchecked.", "slab": "Ti₄₈O₉₆, over 116 Å². The slab was cut from the bulk crystal, with 4 corrugated layers, of which the lowest is held. Its back is bare and relaxed. Its lattice is r²SCAN+rVV10's, from our DFT code. Its free atoms were relaxed in r²SCAN in VASP, to a largest force of 0.03 eV/Å.", "threshold_in_r²SCAN": {"no_threshold": "The search was stopped unfinished, for want of computing time. A kick of 28.39 eV took the Ti off, as TiO₂. One of 17.03 eV didn't."}, "the_kicked_atoms": {"about": "In r²SCAN, before the kick. Bonds are judged by distance, up to 1.25 times the covalent radii's sum, but none is counted between a compound's cations, and only one for an H on a non-metal. Bader's charges scatter by about 0.1 e between like atoms.", "kicked_mass_Da": 47.9, "depth_of_the_Ti_under_the_highest_atom_Å": 0.87, "bonds_to_the_rest_Å": {"Ti–O": [1.79, 1.83, 1.97, 1.97, 2.04]}, "Bader_charges_e": {"the_kicked_Ti": 2.22, "mean_of_the_atoms_that_hold_it": {"O": -1.13}}, "the_slab's_gap_on_these_k_points_eV": 2.86}, "frozen_removal_energy": {"about": "The energy to take the kicked atoms far away with every atom frozen, theirs and the slab's, as single points on the r²SCAN structure. The slab and the free atoms are each neutral, and each the lowest that a few starting spins led to. The other methods start from r²SCAN's electronic states, and only rVV10 has long-range dispersion. Nothing relaxes, so it's more than a desorption energy.", "eV": {"r²SCAN": 21.23, "r²SCAN+rVV10": 21.47, "PBEsol": 21.92, "RPBE": 19.85, "HSE06": 21.1}, "the_methods": "agree that it costs energy", "spread_eV": 2.07, "spread_%_of_r²SCAN's": 9.8, "moments_in_r²SCAN_μB": {"free Ti": 4, "the slab that is left": 4.0}, "note": "That is r²SCAN's lowest state of the free atom, but the real one's has 2 unpaired electrons, by ASE's table."}, "trials_in_r²SCAN": [{"kick_eV": 17.03, "outcome": "the Ti turned back", "after_fs": 180, "steps_calculated": 113, "highest_rise_Å": 2.93, "gained_by_changes_of_spin_state_eV": 0.02, "drift_of_the_total_energy_%_of_the_kick": 1.1}, {"kick_eV": 28.39, "outcome": "TiO₂ leaves", "after_fs": 91, "steps_calculated": 79, "highest_rise_Å": 4.46, "kinetic_energy_along_the_normal_eV": 4.88, "binding_that_remains_eV": 0.08, "spare_eV": 5.02, "gained_by_changes_of_spin_state_eV": 0.02, "drift_of_the_total_energy_%_of_the_kick": -1.2}, {"kick_eV": 33.13, "outcome": "TiO₂ leaves", "after_fs": 125, "steps_calculated": 124, "highest_rise_Å": 6.97, "kinetic_energy_along_the_normal_eV": 5.74, "binding_that_remains_eV": -0.01, "spare_eV": 5.81, "drift_of_the_total_energy_%_of_the_kick": -0.3}], "the_slowest_flight_that_left": {"about": "In r²SCAN, after the kick of 28.39 eV. The rise, the kinetic energy and the pull are along the normal, for the centre of mass of the kicked atoms with any ligands that hung on them, less any that have broken away. Their moment is that within the PAW spheres, which hold only part of it.", "columns": ["fs", "rise_Å", "kinetic_energy_eV", "the_cell's_potential_energy_eV", "pull_back_eV_per_Å", "moment_μB"], "rows": [[5.98, 0.57, 21.57, 2.43, 4.1, 0.0], [11.41, 1.06, 19.02, 5.46, 6.63, 0.0], [17.36, 1.56, 15.31, 8.78, 8.16, 0.88], [24.14, 2.05, 11.16, 12.21, 8.29, 1.35], [32.05, 2.54, 8.08, 14.98, 5.44, 1.84], [41.3, 3.02, 5.53, 15.83, 5.13, 1.92], [54.01, 3.54, 2.86, 17.1, 5.41, 1.93], [74.27, 4.01, 1.43, 13.76, -6.95, 0.0]], "hardest_pull_eV_per_Å": 8.51, "at_a_rise_of_Å": 1.81, "as_TiO₂_comes_clear": {"angle_from_the_normal_deg": 36, "kinetic_energy_of_its_sideways_motion_eV": 2.52, "kinetic_energy_of_its_rotation_and_vibration_eV": 4.38, "kinetic_energy_of_the_slab_eV": 2.49, "largest_move_of_an_atom_of_the_slab_Å": 0.71}}, "tests_of_the_method": {"The frozen removal energy in r²SCAN on a shifted 2×2 mesh": {"eV": 21.22, "difference_eV": -0.02, "difference_%": -0.1}}, "structure": {"about": "In Å, with atoms counted from 0.", "cell": [[11.325, 0.0, 0.0], [0.0, 10.247, 0.0], [0.0, 0.0, 26.8]], "symbols": ["O", "O", "O", "O", "O", "O", "Ti", "Ti", "Ti", "Ti", "Ti", "Ti", "O", "O", "O", "O", "O", "O", "O", "O", "O", "O", "O", "O", "Ti", "Ti", "Ti", "Ti", "Ti", "Ti", "O", "O", "O", "O", "O", "O", "O", "O", "O", "O", "O", "O", "Ti", "Ti", "Ti", "Ti", "Ti", "Ti", "O", "O", "O", "O", "O", "O", "O", "O", "O", "O", "O", "O", "Ti", "Ti", "Ti", "Ti", "Ti", "Ti", "O", "O", "O", "O", "O", "O", "O", "O", "O", "O", "O", "O", "Ti", "Ti", "Ti", "Ti", "Ti", "Ti", "O", "O", "O", "O", "O", "O", "O", "O", "O", "O", "O", "O", "Ti", "Ti", "Ti", "Ti", "Ti", "Ti", "O", "O", "O", "O", "O", "O", "O", "O", "O", "O", "O", "O", "Ti", "Ti", "Ti", "Ti", "Ti", "Ti", "O", "O", "O", "O", "O", "O", "O", "O", "O", "O", "O", "O", "Ti", "Ti", "Ti", "Ti", "Ti", "Ti", "O", "O", "O", "O", "O", "O"], "positions": [[11.323, 1.525, 2.0], [3.773, 1.525, 2.0], [1.886, 6.649, 2.0], [7.548, 1.525, 2.0], [5.661, 6.649, 2.0], [9.436, 6.649, 2.0], [11.324, 3.12, 2.878], [3.774, 3.12, 2.878], [1.886, 8.243, 2.878], [7.549, 3.12, 2.878], [5.661, 8.243, 2.878], [9.436, 8.243, 2.878], [1.886, 3.627, 2.66], [5.661, 3.627, 2.66], [3.773, 8.751, 2.66], [9.436, 3.627, 2.66], [7.548, 8.751, 2.66], [11.323, 8.751, 2.66], [11.324, 5.083, 3.402], [3.773, 5.083, 3.402], [1.886, 10.207, 3.402], [7.548, 5.083, 3.402], [5.661, 10.207, 3.402], [9.436, 10.207, 3.402], [11.323, 0.345, 3.408], [3.773, 0.345, 3.408], [1.885, 5.469, 3.408], [7.548, 0.345, 3.408], [5.66, 5.469, 3.408], [9.435, 5.469, 3.408], [11.324, 2.171, 4.378], [3.774, 2.171, 4.378], [1.886, 7.295, 4.378], [7.549, 2.171, 4.378], [5.661, 7.295, 4.378], [9.436, 7.295, 4.378], [1.881, 5.029, 5.464], [5.66, 5.03, 5.463], [3.78, 10.153, 5.464], [9.44, 5.029, 5.464], [7.544, 10.153, 5.465], [-0.002, 10.154, 5.463], [-0.001, 1.655, 6.327], [3.775, 1.651, 6.326], [1.885, 6.774, 6.326], [7.548, 1.65, 6.327], [5.661, 6.779, 6.327], [9.437, 6.775, 6.327], [1.887, 2.059, 6.387], [5.661, 2.061, 6.384], [3.772, 7.182, 6.388], [9.435, 2.058, 6.389], [7.55, 7.183, 6.387], [-0.002, 7.184, 6.385], [-0.001, 3.554, 6.966], [3.774, 3.556, 6.968], [1.886, 8.68, 6.966], [7.549, 3.556, 6.966], [5.661, 8.677, 6.968], [9.436, 8.679, 6.968], [1.887, 3.938, 7.027], [5.662, 3.941, 7.025], [3.773, 9.062, 7.027], [9.435, 3.938, 7.027], [7.55, 9.061, 7.028], [-0.001, 9.064, 7.025], [0.0, 0.598, 7.871], [3.778, 0.6, 7.872], [1.879, 5.723, 7.872], [7.543, 0.599, 7.872], [5.663, 5.722, 7.871], [9.441, 5.723, 7.872], [1.883, 3.515, 9.002], [5.662, 3.513, 9.003], [3.776, 8.639, 9.002], [9.438, 3.515, 9.002], [7.544, 8.639, 9.003], [-0.001, 8.637, 9.003], [-0.002, 0.176, 9.843], [3.774, 0.181, 9.844], [1.885, 5.304, 9.844], [7.547, 0.181, 9.845], [5.662, 5.3, 9.843], [9.437, 5.304, 9.844], [1.887, 0.566, 9.902], [5.66, 0.571, 9.899], [3.772, 5.69, 9.898], [9.435, 0.565, 9.9], [7.55, 5.689, 9.902], [-0.002, 5.695, 9.9], [-0.002, 2.053, 10.492], [3.772, 2.056, 10.502], [1.888, 7.178, 10.503], [7.55, 2.055, 10.502], [5.661, 7.177, 10.493], [9.435, 7.179, 10.501], [1.884, 2.464, 10.551], [5.661, 2.463, 10.554], [3.775, 7.586, 10.55], [9.437, 2.463, 10.55], [7.547, 7.587, 10.551], [-0.002, 7.586, 10.554], [1.876, 4.218, 11.405], [5.661, 4.219, 11.407], [3.783, 9.342, 11.405], [9.445, 4.217, 11.405], [7.539, 9.342, 11.406], [-0.002, 9.343, 11.407], [1.875, 1.974, 12.508], [5.662, 1.973, 12.509], [3.785, 7.096, 12.506], [9.445, 1.973, 12.507], [7.537, 7.097, 12.508], [-0.002, 7.097, 12.509], [1.886, 3.804, 13.46], [5.661, 3.802, 13.461], [3.773, 8.928, 13.456], [9.436, 3.804, 13.458], [7.547, 8.928, 13.459], [-0.002, 8.926, 13.461], [-0.002, 4.202, 13.457], [3.773, 4.196, 13.455], [1.886, 9.321, 13.453], [7.549, 4.197, 13.455], [5.661, 9.326, 13.456], [9.435, 9.32, 13.455], [-0.002, 0.513, 14.256], [3.771, 0.522, 14.245], [1.889, 5.645, 14.247], [7.551, 0.521, 14.247], [5.661, 5.637, 14.256], [9.434, 5.645, 14.246], [1.882, 1.028, 14.026], [5.661, 1.026, 14.026], [3.777, 6.153, 14.025], [9.439, 1.028, 14.025], [7.545, 6.152, 14.026], [-0.002, 6.15, 14.026], [1.875, 2.638, 14.893], [5.663, 2.637, 14.894], [3.784, 7.763, 14.89], [9.446, 2.638, 14.891], [7.536, 7.762, 14.893], [-0.001, 7.761, 14.894]], "held_atoms": [0, 1, 2, 3, 4, 5, 6, 7, 8, 9, 10, 11, 12, 13, 14, 15, 16, 17, 18, 19, 20, 21, 22, 23, 24, 25, 26, 27, 28, 29, 30, 31, 32, 33, 34, 35], "kicked_atoms": [132], "direction_of_the_kick": [0.146, -0.397, 0.906], "moves_of_over_0.2_Å_by_the_end_of_the_trial_at_28.39_eV": {"Ti 96": [0.0, -0.19, 0.22], "O 108": [0.03, 0.2, 0.09], "O 111": [0.24, -0.05, 0.07], "Ti 114": [-0.02, -0.03, -0.26], "Ti 116": [-0.1, -0.22, 0.05], "Ti 119": [0.01, 0.12, 0.31], "O 120": [0.04, -0.14, 0.3], "O 121": [-0.06, -0.15, 0.28], "O 124": [-0.41, 0.42, 0.35], "O 125": [-0.07, -0.02, -0.22], "O 126": [-0.41, -0.26, 0.52], "O 127": [1.03, -1.28, 3.34], "Ti 132": [1.54, -1.83, 4.46], "Ti 133": [0.22, 0.09, 0.18], "O 138": [-0.6, -3.11, 2.81]}}, "run_times": ["r²SCAN relaxation in VASP (144 atoms): 3,205 s on 32 vCPUs (AMD EPYC).", "single point in VASP (r²SCAN), 6 runs (141 to 144 atoms): 202 to 1,609 s each on 32 vCPUs (AMD EPYC).", "single points of a free atom or molecule in VASP, in several spin states (r²SCAN), 3 runs (1 to 3 atoms): 374 to 1,972 s each on 16 vCPUs (AMD EPYC).", "a leg of a r²SCAN trajectory in VASP, 35 runs (144 atoms): 1,345 to 13,849 s each on 32 vCPUs (AMD EPYC, Intel Xeon).", "single points in VASP (r²SCAN, r²SCAN+rVV10, PBEsol, RPBE), 2 runs (143 to 144 atoms): 353 to 809 s each on 32 vCPUs (AMD EPYC, Intel Xeon).", "single points of a free atom or molecule in VASP, in several spin states (r²SCAN, r²SCAN+rVV10, PBEsol, RPBE) (1 atoms): 1,097 s on 16 vCPUs (AMD EPYC).", "r²SCAN single point in VASP, with Bader's charges by critic2 (144 atoms): 219 s on 32 vCPUs (Intel Xeon).", "single points in VASP (r²SCAN, HSE06), 2 runs (143 to 144 atoms): 1,520 to 6,235 s each on 32 vCPUs (AMD EPYC).", "single points of a free atom or molecule in VASP, in several spin states (r²SCAN, HSE06) (1 atoms): 912 s on 16 vCPUs (AMD EPYC)."]}